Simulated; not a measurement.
{"formula": "Sr2Ir4Sn3Sb", "space_group": "P-4m2", "property": "plasma frequency and Fermi velocity", "method": {"name": "r²SCAN", "program": "The DFT code and BoltzTraP2 26.3.1", "known_error": "In our tests on 28 metals, its plasma frequencies missed the measured ones by 13% in the median and were mostly too high, most of all in the magnets Fe and FeSn, at 1.7 and 2.6 times the measured."}, "notes": ["BoltzTraP2 interpolated the bands from 228 irreducible k-points. The sums over the Fermi surface are at 300 K, without spin–orbit coupling. The plasma frequency is Drude's, unscreened. All electrons are taken to have one mean free path λ, which isn't calculated. Correlations that make electrons heavier are left out."], "values": {"plasma_frequency_eV": 3.41, "rms_fermi_velocity_1e5_m_per_s": 4.56, "resistivity_times_mean_free_path_1e-16_ohm_m2": 20.5, "lowest_plasma_frequency_eV": 1.95, "highest_plasma_frequency_eV": 3.95, "resistivity_times_mean_free_path_along_best_axis_1e-16_ohm_m2": 15.6, "resistivity_times_mean_free_path_along_worst_axis_1e-16_ohm_m2": 54.7}, "structure": {"cell": {"a": 4.551, "c": 10.739}, "sites": [["Sr", "2g", 0, 0.5, 0.2442], ["Ir", "1a", 0, 0, 0], ["Ir", "1b", 0.5, 0.5, 0], ["Ir", "2g", 0, 0.5, 0.6256], ["Sn", "1c", 0.5, 0.5, 0.5], ["Sn", "2g", 0, 0.5, 0.8716], ["Sb", "1d", 0, 0, 0.5]], "relaxed_in": "r²SCAN", "starting_structure": "a calculated one from the Alexandria database"}, "ground_state": {"method": "r²SCAN", "program": "dft", "energy_above_hull_meV_per_atom": 31, "magnetic_order": "none"}, "notes_on_the_results": {"notes": ["The plasma frequency is 3.95 eV in the ab plane and 1.95 along c, with a root mean square of 3.41. On their own k-mesh, these sums have 0.48 states per eV and atom at the Fermi level.", "The resistivity times λ is 15.6 × 10⁻¹⁶ Ω m² in the ab plane and 54.7 along c, with a harmonic mean of 20.5."]}, "run_times": {"this_property": ["r²SCAN single point with band energies (10 atoms, 196 k-points, bands at 40 k-points): 38 s on 4 vCPUs (AMD EPYC).", "r²SCAN single point with band energies, 4 runs (10 atoms, 196 k-points): from 11 s (bands at 105 k-points) to 47 s (bands at 320 k-points) on 16 vCPUs, summing to 1.9 min.", "BoltzTraP2, band interpolation and Boltzmann transport, 3 runs (10 atoms): from 3 s (9 bands, 40 irreducible k-points) to 6 s (11 bands, 228 irreducible k-points) on 4 vCPUs (AMD EPYC), summing to 13 s.", "Together these used 34 vCPU-minutes."]}}